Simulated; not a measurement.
{"property": "how strain changes a point defect's energies", "host": "rock-salt ZrN", "formula": "ZrN", "defect": "Ga on a site of Zr", "symbol": "Ga_Zr", "method": "Plane-wave PAW DFT, in a supercell of 128 sites with 6×6×6 k-points, Methfessel–Paxton smearing of 0.2 eV and the defect's own symmetry, at 0 K and without vibrations, dispersion or spin–orbit coupling. It started on that site and was rattled and relaxed, and no other site was searched. PBEsol relaxed the atoms to 0.005 eV/Å without strain, and to 0.01 at each strain of the series. r²SCAN and RPBE each moved the atoms again, without strain. Each method has its own lattice and elastic constants, and its cutoff's middle is 510 eV in PBEsol, 570 eV in r²SCAN and 510 eV in RPBE. Each relaxed cell was searched for lower electronic states of that symmetry. A strained one starts from the unstrained structure and magnetic order, so another form may come lower under strain. Dipoles come from the stress less the perfect supercell's, averaged over the defect's own symmetry.", "known_error": "On about 4×4×4 k-points the main method (PBEsol, or RPBE in Fe, Co and Ni) missed 63 measured volumes of solutes and vacancies in elemental metals by just over 25% of their mean size on average, with every clear sign right, which narrowly fails a mark that was set beforehand. It was worst in iron and for both vacancies that were checked, whose contractions came out about twice the measured ones. No compound was checked. The series' departures from straight lines depend on the k-mesh, and are unsure.", "definitions": "Strain and stress are positive in tension. The conventional cell's a lies along x and its b in the plane of x and y, and tensors are listed as xx, yy, zz, yz, xz and xy. The elastic dipole is minus the formation energy's slope in the strain, with the atoms' chemical potentials fixed. The relaxation volume is that energy's slope in the pressure, where 1 Å³ is 6.24 meV/GPa. It's the crystal's change of volume at a fixed number of sites. An atom's listed neighbours are only its nearest, and may leave out bonds that are over about a tenth longer. Under biaxial strain the crystal is a film on the named plane with a free face, and under uniaxial stress a bar along the named direction with free sides, both by linear elasticity.", "notes": [], "host_crystal": {"space_group": "Fm-3m", "a_b_c_Å": {"PBEsol": [4.552, 4.552, 4.552], "r²SCAN": [4.586, 4.586, 4.586], "RPBE": [4.619, 4.619, 4.619]}, "volume_per_atom_Å3": {"PBEsol": 11.79, "r²SCAN": 12.06, "RPBE": 12.32}, "bulk_modulus_GPa": {"PBEsol": 269, "r²SCAN": 262, "RPBE": 237}, "elastic_constants_in_PBEsol_GPa": {"C11": 582, "C12": 112, "C44": 124}}, "structure_in_PBEsol": {"point_group_within_0.04_Å": "m-3m", "in_words": "One Ga has 6 N at 2.20 Å, and lies on a site of Zr, which in the perfect crystal has 6 neighbours at a mean 2.28 Å.", "nearest_atoms_Å": ["Ga 0.00 0.00 0.00", "N 2.20 0.00 0.00", "N 0.00 0.00 -2.20", "N 0.00 0.00 2.20", "N 0.00 -2.20 0.00", "N 0.00 2.20 0.00", "N -2.20 0.00 0.00"]}, "Bader_charges_and_volumes_in_PBEsol": "Ga +1.45 e and 9.0 Å³; the perfect host's N -1.87 e and 12.0 Å³; the perfect host's Zr +1.87 e and 11.6 Å³", "elastic_dipole_eV": {"PBEsol": [-4.4, -4.4, -4.4, 0.0, 0.0, 0.0], "r²SCAN": [-5.1, -5.1, -5.1, 0.0, 0.0, 0.0], "RPBE": [-3.1, -3.1, -3.1, 0.0, 0.0, 0.0]}, "relaxation_volume_Å3": {"PBEsol": -2.6, "r²SCAN": -3.1, "RPBE": -2.1}, "slopes_of_the_formation_energy": {"meV_per_%_of_biaxial_strain": {"(0 0 1)": {"PBEsol": 71, "r²SCAN": 80, "RPBE": 48}}, "meV_per_%_of_strain_under_uniaxial_stress": {"[1 0 0]": {"PBEsol": 30, "r²SCAN": 33, "RPBE": 20}}}, "agreement_of_the_methods": "Each of the defect's volumes and slopes has 3 methods. Of the 3 that aren't close to zero, they agree on every sign, and their range is a median 40% of the largest size.", "series_in_PBEsol": {"hydrostatic_pressure": {"volume_change_%": [-1.5, 0.0, 1.5], "pressure_GPa": [4.17, 0.0, -3.89], "defect": {"change_in_formation_energy_meV": [-71, 0, 61], "mean_distance_from_Ga_to_its_6_nearest_N_Å": [2.185, 2.199, 2.215]}}, "biaxial_strain_on_(0 0 1)": {"strain_%": [-2.0, -1.0, 0.0, 1.0, 2.0], "stress_GPa": [-14.84, -6.95, 0.0, 6.1, 11.43], "volume_change_per_unit_strain": 1.61, "defect": {"change_in_formation_energy_meV": [-208, -88, 0, 55, 80], "mean_distance_from_Ga_to_its_6_nearest_N_Å": [2.168, 2.183, 2.199, 2.217, 2.235]}}, "uniaxial_stress_along_[1 0 0]": {"strain_%": [-1.0, 0.0, 1.0], "stress_GPa": [-5.77, 0.0, 5.15], "volume_change_per_unit_strain": 0.68, "defect": {"change_in_formation_energy_meV": [-39, 0, 22], "mean_distance_from_Ga_to_its_6_nearest_N_Å": [2.193, 2.199, 2.207]}}}, "run_times": ["PBEsol relaxation, in the DFT code (128 atoms): 88 s on 32 vCPUs (Intel Xeon).", "PBEsol relaxation and search for lower states of the perfect supercell, in the DFT code (128 atoms): 114 s on 32 vCPUs (Intel Xeon).", "PBEsol relaxation and search for lower states, in the DFT code (128 atoms): 389 s on 32 vCPUs (AMD EPYC).", "PBEsol relaxations and searches for lower states under strain of the perfect supercell, in the DFT code, 3 runs (128 atoms): 236 to 870 s each on 32 vCPUs (AMD EPYC, Intel Xeon).", "PBEsol relaxations and searches for lower states under strain, in the DFT code, 3 runs (128 atoms): 576 to 2,175 s each on 32 vCPUs (Intel Xeon).", "r²SCAN relaxation and search for lower states of the perfect supercell, in the DFT code (128 atoms): 167 s on 32 vCPUs (Intel Xeon).", "r²SCAN relaxation and search for lower states, in the DFT code (128 atoms): 608 s on 32 vCPUs (AMD EPYC).", "RPBE relaxation and search for lower states of the perfect supercell, in the DFT code (128 atoms): 165 s on 32 vCPUs (Intel Xeon).", "RPBE relaxation and search for lower states, in the DFT code (128 atoms): 238 s on 32 vCPUs (AMD EPYC)."]}